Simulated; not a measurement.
{"formula": "Sr2Zn2In", "space_group": "C2/c", "property": "optical response and colour of a metal", "method": {"name": "r²SCAN", "program": "dft", "known_error": "In our tests on 21 metals, its reflectance near 633 nm missed the measured one by 4 percentage points in the median, but by 19 to 28 in copper, TiN and AuAl₂, and in an earlier test by 38 in VN."}, "notes": ["The spectrum is that of independent particles, without local fields or spin–orbit coupling. The free electrons' damping isn't calculated, but taken as 0.1 eV. The transitions between bands are smeared by 0.1 eV, and their lifetimes, which would smooth peaks and dips, are left out.", "A reflectance is a flat surface's at normal incidence, and the colour is that of its mirror reflection in daylight. They and ε are means over polarisations. The film is free-standing and has that mean ε, and the sunlight is AM1.5G. The sphere is far smaller than the wavelength, and a value for a range is a mean over photon energy.", "The lowest plasmon is taken as the first energy at which ε₁ rises through zero with an ε₂ under 2, or under 5 if that zero is sharp. The strongest peak of energy loss can lie far higher. Over 8 eV ε₁ often grazes zero, so the plasmon can be many eV wide, and another zero could have counted. Its energy hasn't been tested against measurement."], "structure": {"cell": {"a": 10.471, "b": 6.233, "c": 8.654, "beta": 102.65}, "sites": [["Sr", "8f", 0.1475, 0.1414, 0.1473], ["Zn", "8f", 0.1434, 0.354, 0.4989], ["In", "4e", 0, 0.6292, 0.25]], "relaxed_in": "r²SCAN", "starting_structure": "a calculated one from the Alexandria database"}, "values": {"unscreened_plasma_energy_of_free_electrons_eV": 2.73, "least_unscreened_plasma_energy_over_polarisations_eV": 2.48, "polarisation_of_plasmon_and_onset": "in the direction in which the crystal conducts best", "lowest_plasmon_eV": 10.39, "interband_onset_eV": null, "reflectance_percent": {"450 nm": 54, "550 nm": 64, "633 nm": 68, "650 nm": 69}, "permittivity_at_633_nm": {"ε1": -11, "ε2": 13}, "interband_ε2": {"0.5 eV": 65, "0.75 eV": 57, "1 eV": 44, "1.25 eV": 37, "1.5 eV": 27, "2 eV": 12, "3 eV": 6.1, "5 eV": 4.1}, "plasmonic_quality_−ε1/ε2_at_633_nm": 0.85, "colour_CIELAB": {"L*": 84, "a*": 0, "b*": 8, "C*": 8}, "sunlight_absorbed_by_an_opaque_piece_percent": 36, "daylight_through_a_10_nm_film_percent": 35, "width_of_hyperbolic_range_eV": 0.0, "absorption_of_a_small_sphere_in_water_um2_per_um3": {"400 to 700 nm": 28, "700 to 1350 nm": 4.4}, "mean_interband_ε2_from_800_to_2500_nm": 45}, "ground_state": {"method": "r²SCAN", "program": "dft", "energy_above_hull_meV_per_atom": 5, "magnetic_order": "none"}, "notes_on_the_results": {"notes": ["The free electrons' plasma energy is 2.73 eV (3.0 at 24° from a, 2.7 at 37° from c and 2.5 along b). The plasmon is given for light polarised in the direction in which the crystal conducts best. That polarisation's ε₁ first rises through zero at 0.39 eV, but with an ε₂ of 94 that is too damped to count as a plasmon. The lowest zero that is sharp, or has little loss, is the plasmon at 10.39 eV.", "For light polarised in the direction in which the crystal conducts best, the ε₂ of the transitions between bands is already over 1 at 0.3 eV, the lowest energy that is looked at, so no onset is given. A clear window, in which it stays under 1 just above the plasmon, is looked for only where the plasmon lies under 5 eV.", "At 633 nm, by axis, ε is −15 + 11i at 38° from c, −10 + 15i at 51° from a and −7.3 + 13i along b. Depending on the polarisation, the reflectance runs from 61 to 76%, a contrast of 16 points by the unrounded values.", "The absorption of a small sphere of it in water has no strong, clear peak between 0.5 and 5 eV, but rises to 121 μm² per μm³ by 5 eV. The sphere's plasmon needs ε₁ near −3.5 and a small ε₂.", "From 0.39 eV to 0.91 eV, ε₁ is negative for one polarisation and positive for another, and that is the widest of several such stretches. But to count as hyperbolic it has to be larger in size than ε₂ in both, and no such range is 0.05 eV wide. Within that stretch it comes nearest at 0.75 eV, where ε is −10 + 74i at 4° from c and 8.6 + 60i nearly perpendicular to the bc plane."]}, "run_times": {"this_property": ["r²SCAN single point with independent-particle optics (10 atoms, 245 k-points, 96 empty bands): 6.5 min on 16 vCPUs (AMD EPYC)."]}}